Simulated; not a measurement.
{"material": "amorphous Nb₇₆Hf₂₄ oxide", "nominal_atomic_percent": {"Hf": 7.1, "Nb": 22.49, "O": 70.41}, "how_its_cells_were_made": "The learned potential PET-MAD-S 1.6 cooled 6 melts of about 98 atoms (starting temperature 3500 to 4000 K) at 78 to 89 K/ps, with its pressure corrected to DFT's, to 45% of their starting temperature, and then to 300 K in a few ps. VASP, in r²SCAN+rVV10 without spin, then relaxed each glass's atoms and volume at 0 K. Springs kept the hot anions from pairing. So fast a quench leaves more disorder than a real glass has, and the composition may really crystallise or unmix.", "cell": "Number 5 of 6. One cell's values scatter about the glass's.", "atoms_in_the_cell": {"Hf": 7, "Nb": 22, "O": 69}, "structure": {"method": "A learned potential's quench, last relaxed in r²SCAN+rVV10 by our DFT code.", "cubic_cell_side_angstrom": 11.186, "positions_angstrom": {"Hf": [[8.07, 10.43, 9.95], [10.97, 7.72, 8.93], [3.04, 7.29, 2.48], [7.92, 1.43, 6.65], [11.09, 9.51, 1.32], [4.98, 1.11, 8.38], [10.56, 2.32, 9.51]], "Nb": [[7.35, 6.04, 5.54], [2.45, 9.92, 7.38], [7.94, 10.58, 2.18], [7.76, 3.84, 8.82], [2.24, 3.5, 6.87], [9.6, 6.2, 1.07], [10.69, 5.63, 6.13], [8.36, 3.63, 3.72], [8.0, 6.94, 8.89], [2.06, 0.54, 4.78], [1.73, 4.77, 1.18], [6.18, 7.72, 0.94], [8.07, 2.06, 0.56], [2.7, 2.84, 9.78], [5.27, 11.18, 4.6], [2.5, 8.25, 10.8], [10.19, 8.42, 4.31], [4.43, 8.24, 5.67], [5.3, 8.74, 9.07], [2.76, 6.31, 7.98], [10.96, 1.84, 2.11], [10.17, 10.57, 7.37]], "O": [[2.73, 6.55, 0.52], [8.36, 7.39, 4.89], [3.31, 10.24, 5.51], [2.73, 7.98, 6.82], [1.08, 10.95, 6.23], [9.03, 2.68, 7.74], [3.23, 7.85, 4.33], [0.7, 9.33, 8.05], [8.83, 9.54, 3.4], [7.69, 6.67, 1.08], [9.47, 9.2, 8.9], [4.95, 6.97, 2.13], [9.07, 0.89, 2.14], [9.49, 6.75, 7.64], [5.62, 9.33, 4.64], [0.55, 8.78, 10.75], [3.74, 2.74, 7.82], [4.37, 6.97, 8.65], [3.15, 0.31, 7.97], [9.29, 5.06, 2.42], [9.96, 2.7, 0.56], [8.24, 11.03, 7.96], [2.43, 2.23, 5.5], [0.32, 9.35, 3.39], [7.42, 5.27, 7.43], [3.76, 0.67, 3.72], [2.63, 4.67, 8.9], [7.14, 5.61, 9.79], [5.79, 0.69, 6.28], [9.55, 0.47, 5.96], [2.22, 8.89, 1.46], [9.02, 1.06, 10.18], [6.65, 0.3, 3.41], [11.07, 6.7, 4.67], [7.61, 2.51, 4.97], [0.23, 0.25, 1.18], [10.26, 9.05, 5.99], [3.17, 9.33, 9.34], [6.93, 5.05, 4.08], [9.07, 4.85, 5.42], [0.69, 6.39, 7.5], [2.13, 5.57, 2.81], [7.14, 0.36, 0.49], [1.05, 2.93, 8.23], [5.96, 10.62, 9.29], [6.74, 8.0, 7.93], [0.15, 5.38, 0.44], [6.58, 2.39, 8.1], [1.69, 7.09, 9.5], [5.53, 6.76, 5.78], [6.48, 9.27, 1.81], [9.46, 4.12, 9.56], [3.06, 3.91, 0.12], [7.52, 3.0, 2.14], [2.97, 5.19, 6.41], [10.29, 7.61, 2.0], [4.66, 9.38, 7.33], [9.52, 6.95, 10.27], [0.76, 0.91, 3.59], [0.52, 4.16, 5.94], [4.64, 8.27, 10.94], [1.15, 2.14, 10.54], [1.12, 3.14, 1.93], [7.05, 8.43, 10.27], [10.03, 2.78, 3.54], [9.12, 9.81, 0.65], [7.14, 3.11, 10.54], [10.91, 0.61, 8.48], [4.15, 1.69, 10.09]]}}, "density": {"method": "The volume that VASP's r²SCAN+rVV10 gave after the learned potential's quench.", "known_error": "It was 4% from the measured density (root mean square) in 45 oxide glasses and dense films.", "g_per_cm3": 5.22}, "thermal_conductivity": {"method": "Calculated by the harmonic theory of Allen and Feldman, in r²SCAN+rVV10 without spin, by our plane-wave PAW DFT code. That relaxed the cell's atoms again at its volume, to 0.003 eV/Å, and found its force constants by perturbation theory, at 500 eV and Γ. They were interpolated to 4×4×4 wavevectors, with the long-ranged forces of the Born charges. A mode's diffusivity sums its couplings to the others by the heat flux, and we gave that sum's delta function a Gaussian's standard deviation of 1.1 meV, which is four spacings of the lower half of the modes. The modes have Bose–Einstein statistics, and the structure is frozen at every temperature. Anharmonicity, the long free paths of sound waves, any electrons' heat and a film's interfaces are left out.", "known_error": "It usually reads low, and it failed its check on films. For about 55 bulk oxide glasses at room temperature, it gave a median 0.8 of the measured value, and 0.65 to 1.1 for eight in ten. About a quarter of those were measured as diffusivities, which we multiplied by our own heat capacities. For 19 oxide and nitride films the median was 0.8 too, but that range was 0.5 to 1.6, and it predicted the changes between one laboratory's films no better than assuming none. In–Zn and In–Ga–Zn oxides read 0.45 to 0.75, and no oxide of Hf or Zr could be checked. Other temperatures are nearly unchecked, and the cold values can be much lower still, as Si₃N₄'s was at 100 K.", "at_300_k_w_per_m_k": 0.677, "along_x_y_and_z_at_300_k_w_per_m_k": [0.643, 0.736, 0.653], "by_temperature_w_per_m_k": {"100 K": 0.34, "150 K": 0.466, "200 K": 0.559, "250 K": 0.627, "300 K": 0.677, "400 K": 0.742, "500 K": 0.78, "600 K": 0.803}}, "dielectric_response": {"method": "Perturbation theory in r²SCAN+rVV10 by our DFT code, on a shifted 2×2×2 mesh, with the ions' part from the harmonic modes at Γ. One soft mode can dominate that part in a cell.", "known_error": "These weren't themselves checked against measurements. In 356 oxide cells both constants were a median 2% above those of a method in VASP, whose static constant erred by about 25% against measured oxides. That one was 1.6 to 1.8 times too high for five of nine films with much La or Zr, and only 0.4 to 0.6 of the four highest measured constants, those of Nb₂O₅, SrTa₂O₆, LaLuO₃ and a bismuth borate.", "electronic_dielectric_constant": 4.43, "static_dielectric_constant": 21.8, "mean_born_charges_e": {"Hf": 5.34, "Nb": 6.09, "O": -2.48}}, "run_times": ["r²SCAN+rVV10 relaxation, perturbation theory with a field and Allen–Feldman sums in our DFT code (98 atoms): 635 s on 16 vCPUs (AMD EPYC)."]}